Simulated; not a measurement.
{"formula": "Rb2LiUCl6", "space_group": "Fm-3m", "property": "band gap", "method": {"name": "HSE06, without phonons or spin–orbit coupling", "program": "dft", "known_error": "We have no test on such magnets, and in our tests on four magnetic dioxides of actinides HSE06 missed the measured gap by 0.3 eV on average."}, "notes": ["The least direct gap is taken within one spin.", "Spin–orbit coupling, which is left out, splits a partly filled f shell, and may change this gap markedly.", "The remaining notes are on the crystal's structure and ground state.", "The ground state's moments on uranium are the spins alone, without the orbital moments that spin–orbit coupling brings. The real moments on uranium, and their order, may be quite different, or they may vanish.", "r²SCAN+U can choose the wrong magnetic order, or give one to a crystal that really has none."], "caution": "The crystal's structure or ground state is in some doubt; see the notes after the results.", "structure": {"cell": {"a": 10.576}, "sites": [["Rb", "8c", 0.25, 0.25, 0.25], ["Li", "4a", 0, 0, 0], ["U", "4b", 0.5, 0.5, 0.5], ["Cl", "24e", 0.241, 0, 0]], "relaxed_in": "r²SCAN+U (U = 1 eV on uranium)", "starting_structure": "a calculated one from the Alexandria database"}, "values": {"band_gap_eV": 2.93, "gap_type": "indirect", "valence_top_at": "L", "conduction_bottom_at": "Γ", "least_direct_gap_eV": 2.97, "least_direct_gap_at": "Γ", "band_gap_with_spin_orbit_eV": null, "sizes_of_the_largest_moments_within_atomic_spheres_μB": {"U": 2.7}}, "ground_state": {"method": "r²SCAN+U", "program": "dft", "energy_above_hull_meV_per_atom": 42, "band_gap_eV": 2.49, "band_gap_with_spin_orbit_eV": 2.18, "magnetic_order": "ferromagnetic", "kind_of_order_is_decided_in_this_method": false}, "notes_on_the_results": {"notes": ["Both edges belong to the majority spin.", "HSE06 with spin–orbit coupling isn't set up here for magnets. The change that the coupling makes in r²SCAN+U would leave a gap of 2.62 eV, but what it does to this partly filled shell there needn't hold in HSE06.", "The remaining notes are on the crystal's structure and ground state.", "The magnetic order is undecided, since the lowest states are too close to rank with confidence. The spins lie 7.5 Å or more apart and hardly couple, so they would be paramagnetic at all but the lowest temperatures."]}, "run_times": {"this_property": ["HSE06 single point with band energies, 2 runs (10 atoms, 3×3×3 k-mesh, bands at 3 k-points, spin-polarised): 59 to 78 s each on 16 vCPUs (Intel Xeon).", "PBEsol+U single point, 3 runs (10 atoms, 2×2×2 k-mesh, spin-polarised): 6 to 12 s each on 4 vCPUs (Intel Xeon), summing to 25 s.", "PBEsol+U search for the lowest filling of the orbitals (10 atoms, 2×2×2 k-mesh, spin-polarised, light settings): 53 s on 4 vCPUs (Intel Xeon).", "Together these used 42 vCPU-minutes."]}}